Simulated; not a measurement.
{"formula": "AlSb", "space_group": "F-43m", "property": "the elastic constants, and the bulk, shear and Young's moduli", "method": {"name": "small strains, starting from the crystal as relaxed in vdW-DF-cx", "program": "VASP 6.6.1", "run_in": "vdW-DF-cx", "as_run": ["VASP strained the relaxed crystal, in vdW-DF-cx."], "in_general": "The cell is strained slightly along each independent direction, its atoms are relaxed, and the elastic constants are read from the stresses, in the ground state's own method and magnetic order. The moduli are Hill's means for a dense polycrystal at 0 K. They say how a perfect crystal gives at first, and nothing of when it yields or breaks. Our DFT code, VASP or ABINIT gives the forces and stresses, and our own scripts fit the constants to them. Outside our DFT code they also relax the atoms, and they correct VASP's stress for its cutoff."}, "notes": ["VASP strained the relaxed crystal, in vdW-DF-cx."], "structure": {"cell": {"a": 6.171}, "sites": [["Al", "4a", 0, 0, 0], ["Sb", "4c", 0.25, 0.25, 0.25]], "relaxed_in": "vdW-DF-cx", "starting_structure": "a measured one from the Crystallography Open Database"}, "values": {"bulk_modulus_in_GPa": 54, "shear_modulus_in_GPa": 29, "Young's_modulus_in_GPa": 74}, "notes_on_the_results": {"notes": ["Elastic constants in GPa (atoms relaxed under strains of about 1%): C₁₁ = 80.4, C₁₂ = 40.6, C₄₄ = 37.5.", "A polycrystal, by Hill's mean: bulk modulus 53.9 GPa, shear modulus 29.1 GPa, Young's modulus 73.9 GPa, Poisson's ratio 0.27."]}, "run_times": {"this_calculation": ["The learned potential PET-OMat, finite-difference Hessian to precondition DFT's relaxation, 2 runs (2 atoms): 9 to 10 s each on 4 vCPUs (AMD EPYC).", "VASP, vdW-DF-cx relaxation in a fixed cell for the elastic constants, 2 runs (2 atoms, 7×7×7 k-mesh, 2 steps): 42 to 43 s each on 16 vCPUs (AMD EPYC).", "Together these used 24 vCPU-minutes."]}}